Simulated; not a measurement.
{"formula": "LaPd9In2", "space_group": "P4/mmm", "property": "Bader charges", "method": {"name": "r²SCAN, with Bader's analysis of the density", "program": "our DFT code", "known_error": "In our tests on over 100 crystals, our DFT code's and VASP's mean charges of an element differed by 0.01 e in the median, and by about 0.3 e at most, in perchlorates, where our DFT code's match a calculation with all the electrons."}, "notes": ["Sites are numbered by element in the order of the structure's list, and are given only where an element's atoms differ by 0.05 e or more.", "A Bader charge is not an oxidation state: in a salt it's usually smaller, and in an alloy it also counts how the atoms share the space.", "Our own script averages the atoms' charges, and gives any maximum of the density on a bond between two like atoms of a non-metal or metalloid to those atoms.", "Electrons between the atoms, as in an electride, count as an atom's unless the density has a maximum there."], "structure": {"cell": {"a": 4.103, "c": 12.029}, "sites": [["La", "1a", 0, 0, 0], ["Pd", "1c", 0.5, 0.5, 0], ["Pd", "2e", 0, 0.5, 0.5], ["Pd", "2h", 0.5, 0.5, 0.3374], ["Pd", "4i", 0, 0.5, 0.1799], ["In", "2g", 0, 0, 0.3415]], "relaxed_in": "r²SCAN", "starting_structure": "a calculated one from the Alexandria database"}, "values": {"mean_charges_e": {"La": 1.46, "Pd": -0.35, "In": 0.84}, "charges_of_unlike_sites_e": {"Pd1": -0.5, "Pd2": -0.3, "Pd3": -0.26, "Pd4": -0.38}, "mean_basin_volumes_Å3": {"La": 17.8, "Pd": 17.2, "In": 14.8}}, "ground_state": {"method": "r²SCAN", "program": "our DFT code", "energy_above_hull_meV_per_atom": 28, "magnetic_order": "none"}, "run_times": {"this_property": ["Our DFT code, r²SCAN single point with Bader charges (12 atoms, 432 k-points): 38 s on 4 vCPUs (AMD EPYC)."]}}